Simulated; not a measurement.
{"formula": "HoRh2Si2", "space_group": "I4/mmm", "property": "surface energy and work function", "of": {"face": "(1 0 3)", "termination": "Rh, with Si at 0.30 Å beneath it as cut"}, "method": {"name": "r²SCAN on a slab", "program": "our DFT code", "known_error": "In our r²SCAN tests, work functions were 0.2 eV too low on average and up to 0.7 (37 faces of 16 crystals), and five elements' mean surface energies within 21% of measurement; compounds' are untested."}, "notes": ["The surface stress is rough: in our test on one face of a metal, it went from 0.8 to 1.9 N/m with the mesh and the thickness.", "The slab is bare and stoichiometric. A learned potential (PET-OMat) chose its cut and starting positions, from which r²SCAN relaxed it. A reconstruction may have been missed, and no other thickness was tried.", "The remaining notes are on the crystal's structure and ground state.", "Ho is calculated as trivalent, with its 4f electrons held in the core, so their moment and levels are left out. Its PAW file is pslibrary's, regenerated with an added f projector that was set by agreement with VASP."], "structure": {"cell": {"a": 4.028, "c": 9.914}, "sites": [["Ho", "2a", 0, 0, 0], ["Rh", "4d", 0, 0.5, 0.25], ["Si", "4e", 0, 0, 0.3782]], "relaxed_in": "r²SCAN", "starting_structure": "a measured one from the Crystallography Open Database", "slab": {"atoms": 30, "thickness_A": 15.3, "surface_cell": {"a": 4.03, "b": 8.07, "gamma": 104.5}}}, "values": {"surface_energy_J_per_m2": 1.76, "work_function_eV": 4.27, "tensile_surface_stress_averaged_over_directions_N_per_m": 0.2, "outer_atoms_move_out_from_slab_middle_A": {"Rh": -0.21}}, "ground_state": {"method": "r²SCAN", "program": "our DFT code", "energy_above_hull_meV_per_atom": 0, "magnetic_order_without_4f_moments": "none"}, "notes_on_the_results": {"notes": ["The cut breaks 19.1 Ho–Rh (3.19 Å), 12.7 Ho–Si (3.09 Å), 6.4 Rh–Rh (2.85 Å), 6.4 Rh–Si (2.38 Å) and 3.2 Si–Si (2.42 Å) bonds per nm², for the two new faces together."]}, "run_times": {"this_property": ["The learned potential PET-OMat, first guess at the structure, which DFT may not use (5 atoms): 10 s on 4 vCPUs (Intel Xeon).", "The learned potential PET-OMat, screening and relaxations of candidate slabs, 3 runs (at most 112 atoms): from 25 s (1 face) to 91 s (13 faces) on 16 vCPUs (AMD EPYC), summing to 2.5 min.", "Our DFT code, r²SCAN relaxation in a fixed cell, 2 runs (cell with vacuum, 5 steps): 46 s (15 atoms, 81 k-points) and 1.8 min (30 atoms, 45 k-points) on 4 vCPUs.", "Our DFT code, r²SCAN relaxation in a fixed cell, 3 runs (cell with vacuum): from 36 s (30 atoms, 45 k-points, 5 steps) to 85 s (40 atoms, 36 k-points, 6 steps) on 16 vCPUs (Intel Xeon), summing to 2.9 min.", "Our DFT code, r²SCAN single point, 5 runs: from 16 s (5 atoms, 14×14×14 k-mesh) to 2.4 min (30 atoms, 98 k-points, cell with vacuum) on 4 vCPUs, summing to 5.1 min.", "Our DFT code, r²SCAN single point, 5 runs: from 28 s (10 atoms, 1,372 k-points) to 2.4 min (40 atoms, 84 k-points, cell with vacuum) on 16 vCPUs (Intel Xeon), summing to 5.2 min.", "Together these used 3.4 vCPU-hours.", "These runs were for 5 cuts of its faces together."]}}